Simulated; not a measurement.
{"fragment": "Cl", "formula": "Cl", "covered_by": "Cl*, 14 in the cell, or 8.9 a nm²", "face": "IrSi(011)", "about": "Part of a network of reactions for the thermal atomic layer deposition of IrSi on itself. The slab was cut from the crystal at rev-vdW-DF2's lattice (a = 5.556, b = 3.295, c = 6.265 Å), and is 7.4 Å thick, with its lowest 50% of atoms held and Si outermost. In rev-vdW-DF2 it had the lowest surface energy, by only 1 to 3%, of 38 endings of 9 low-index faces that aren't polar, each in its smallest cell, at chemical potentials midway between those of the film's equilibria with its two neighbouring solids. In rev-vdW-DF2's tests of this slab with Cl, CO and an adatom, a finer k-mesh than the energies' moved an energy of adsorption by up to 0.03 eV (1.6%), and more held layers by 0.07 eV (4.1%), where the percentages are of those energies' mean size.", "method": "Plane-wave PAW DFT in our DFT code. rev-vdW-DF2 made the structures and vibrations, from starts that learned potentials proposed, and r²SCAN+rVV10, optB88-vdW and RPBE are single points on those structures. optB88-vdW is close kin to rev-vdW-DF2, so their agreement shows little. RPBE has no dispersion, so it binds large fragments too weakly, to the slab and to each other. A star marks what is adsorbed. Energies are electronic, with no zero-point energy unless they say so. PET-MAD ran with D3 dispersion. The slab is Ir48Si48, with its lowest 48 atoms held, in a cell of 1.57 nm² by 22.5 Å, with a dipole correction. Its k-mesh is 2×2 shifted for structures and 2×2 shifted for energies, which are extrapolated from a Gaussian smearing of 0.2 eV. Each energy had a search for lower electronic states. rev-vdW-DF2's also tested for a magnet, and the other methods have spin only where it found one. In a bond or a structure the slab's atoms are marked (s) and the layer's (l), and z is from the slab's highest atom under the layer alone. Atoms count as bonded within 1.22 times the sum of their covalent radii plus 0.1 Å, and hollows of different stacking aren't told apart. Wavenumbers are with the slab held still, so by the reduced mass the stretch of a bond to one of its atoms is too low, by up to about half where that atom is much the lighter. The layer is held still too, so the stretch of a heavy atom's bond to one of its light atoms can be several times too low. The layer's copies are spectators, and whatever the equation names is added to them. Every structure has that same count, which stay whole on the slab but are arranged anew, and its energy is taken against the layer alone, as its own search arranged it, which needn't be the lowest way. What is added can squeeze the spectators into the rest of a small cell, which can cost more than on a wide face at this coverage. Only a metal atom that is added, bare or in a complex, may bond to spectators, and not if one of its ligands is their like. Any other bond to one counts as another species, and so as another step. Whether such a layer would form, or last at a process's temperature, isn't tested here.", "the_layer_alone_in_rev-vdW-DF2": {"copies_by_their_bonds": {"Cl to 1 Si": 8, "Cl to 2 Ir": 6}}, "known_errors": ["Against 9 binding energies of H, O and small molecules on Ru, Rh and Ir, derived from measurements, the mean absolute error was 0.33 eV (29% of the mean size) in rev-vdW-DF2, 0.49 (43%) in r²SCAN+rVV10, 0.33 (29%) in optB88-vdW and 0.29 (25%) in RPBE. In rev-vdW-DF2, all of them were too strong. RPBE's error is mostly that of NH₃ and two alkanes, which it binds too weakly or not at all. In rev-vdW-DF2, 7 differences between them of over 0.2 eV (0.61 on average) were 25% off, and 100% had the right sign. So rev-vdW-DF2 missed our pass mark (0.2 eV and 25%, with differences under 50% off and 85% right in sign). Trends between faces are barely tested. No measured case had a halogen, a precursor or a large ligand, or was on Mo or a compound.", "That check is of clean faces. Among spectators only two values were checked, water's binding among O on Ru and CO's barrier to burning among O on Rh (with 0.44 of a layer, against the measured 0.5), and the mean absolute error was 0.18 eV (20% of the mean size) in rev-vdW-DF2, 0.33 (37%) in r²SCAN+rVV10, 0.18 (21%) in optB88-vdW and 0.27 (30%) in RPBE. These are too few for a pass.", "A lower arrangement may exist. A fragment that is no step's reactant has seldom had such a start.", "Of 161 random states and tops on covered faces, a search twice as long from another seed found one lower by over 0.1 eV for 29 (18%), by 1.12 eV at most, and only a higher one for 25. It found one for 1 of the 2 that had none.", "In 14 random cases with no spin in the narrower cells, VASP's r²SCAN+rVV10 gave the saddles' heights over their two ends within 0.008 eV of this program's on average (1.0% of their mean size), and 0.04 eV at worst."], "search": "The learned potential PET-MAD relaxed 60 starts, and then 32 changes to the lowest. Another learned potential relaxed the lowest again. DFT relaxed 5 of the proposed structures.", "reaction": "Cl(g) → Cl*", "its_energy_eV": {"covered": {"rev-vdW-DF2": -2.65, "r²SCAN+rVV10": -2.65, "optB88-vdW": -2.62, "RPBE": -1.77, "range": "0.88 eV, 36% of their mean size (0.03 eV without RPBE)", "signs": "agree"}, "clean": {"rev-vdW-DF2": -3.65, "r²SCAN+rVV10": -3.8, "optB88-vdW": -3.61, "RPBE": -3.3}}, "rise_from_the_clean_face_eV": {"rev-vdW-DF2": 1.0, "r²SCAN+rVV10": 1.15, "optB88-vdW": 0.99, "RPBE": 1.53, "range": "0.54 eV, 46% of their mean size (0.16 eV without RPBE)", "signs": "agree"}, "in_rev-vdW-DF2": {"bonded": "Cl to 1 Si", "bonded_on_the_clean_face": "Cl to 1 Si", "bonds_to_the_slab_Å": {"Cl1–Si(s)": [2.07]}, "bader_charge_e": -0.69, "work_function_eV": {"the_layer_alone": 5.97, "with_it": 5.97}, "to_the_nearest_spectators_Å": ["Cl1–Cl(l) 3.14", "Cl1–Cl(l) 3.46", "Cl1–Cl(l) 3.48"], "structure_Å": "Cl1 0.00 0.00 2.02; Si(s) -0.04 0.11 -0.05; Cl(l) -1.06 2.78 1.01; Cl(l) -1.62 -3.05 1.97; Cl(l) 1.45 -3.00 1.00"}, "run_times": ["a search for a fragment's layers with the learned potential PET-MAD (120 atoms): 4,595 s on 16 vCPUs (AMD EPYC).", "anneals by molecular dynamics, and relaxations with a learned potential, and not DFT (110 atoms): 106 s on one shared H100.", "relaxations with a learned potential, and not DFT, 2 runs (110 to 111 atoms): 1 to 2 s each on one shared H100.", "rev-vdW-DF2 relaxation of a slab in our DFT code, 10 runs (110 to 111 atoms): 97 to 203 s each on 16 vCPUs (AMD EPYC, Intel Xeon).", "rev-vdW-DF2 single point on a slab in our DFT code, with a search for lower electronic states, 4 runs (110 to 111 atoms): 52 to 559 s each on 16 vCPUs (AMD EPYC, Intel Xeon).", "a search for a fragment's poses with the learned potential PET-MAD (97 atoms): 116 s on 16 vCPUs (Intel Xeon).", "a search for a fragment's poses among spectators with the learned potential PET-MAD (111 atoms): 282 s on 16 vCPUs (AMD EPYC).", "r²SCAN+rVV10 single point on a slab in our DFT code, with a search for lower electronic states, 2 runs (110 to 111 atoms): 130 to 192 s each on 16 vCPUs (AMD EPYC).", "optB88-vdW single point on a slab in our DFT code, with a search for lower electronic states, 2 runs (110 to 111 atoms): 41 to 52 s each on 16 vCPUs (AMD EPYC).", "RPBE single point on a slab in our DFT code, with a search for lower electronic states, 2 runs (110 to 111 atoms): 27 to 38 s each on 16 vCPUs (AMD EPYC).", "rev-vdW-DF2 force constants of an adsorbate by finite differences in our DFT code (111 atoms): 281 s on 16 vCPUs (Intel Xeon)."]}